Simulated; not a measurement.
{"material": "A free film of polar orthorhombic (Pca2₁) Hf0.5Zr0.5O2 with (101) faces, 8 layers of cations thick, at its crystal's own lattice, with 3 × (H2O taken up) on each face of the cell", "series": ["A free film of polar orthorhombic (Pca2₁) Hf0.5Zr0.5O2 with (101) faces, 8 layers of cations thick, at its crystal's own lattice, with both faces ended alike. What changes is the ending.", "A free film of polar orthorhombic (Pca2₁) Hf0.5Zr0.5O2 with (101) faces, 8 layers of cations thick, at its crystal's own lattice, with 3 × (H2O taken up) on each face of the cell. What changes is what cancels the polarisation's bound charge.", "A free film of a compound in the phase polar orthorhombic (Pca2₁) with (101) faces, 8 layers of cations thick, at its crystal's own lattice, with 3 × (H2O taken up) on each face of the cell. What changes is the compound.", "A free film of Hf0.5Zr0.5O2 with faces that come from the fluorite cube's {110}, 8 layers of cations thick, at its crystal's own lattice, with 3 × (H2O taken up) on each face of the cell. What changes is the phase and its face.", "A free film of polar orthorhombic (Pca2₁) Hf0.5Zr0.5O2 with (101) faces, 8 layers of cations thick, at its crystal's own lattice, with n × (H2O taken up) on each face of the cell. What changes is the number n."], "method": "Plane-wave PAW DFT in VASP 6.6.1, with static nuclei and a 600 eV cutoff, on a neutral periodic film of Zr8Hf8O38H12 with 14 Å of vacuum and a dipole correction. It was cut from the crystal's r²SCAN+rVV10 structure (indexed on a cell of 5.248, 5.039 and 5.061 Å at 90.0°, 90.2° and 90.0°), with a face of 5.039 × 7.304 Å at 90.0°. Hf and Zr fill alternate planes, which cross the film. Energies are on a 2×1 k-mesh that is shifted off Γ. Levels are on a 2×2 one with Γ, which can miss a band's edge, and so are HSE06's energies, as differences from r²SCAN+rVV10's. One-shot HSE06 is HSE06's energy and levels on r²SCAN+rVV10's orbitals, without self-consistency. There is no vibrational energy, substrate or electrode. The learned potential PET-MAD, with an electrostatic term of ours, relaxed 1763 arrangements of a face on 2 cuts of the crystal, with the inside held, and then 64 whole films. It also relaxed 10 starts made from the forms that like films take at another thickness or strain, in a smaller cell or in a like compound, or from its own with Hf and Zr exchanged. With steps from PET-MAD, r²SCAN+rVV10 relaxed 8 structures, and this is the lowest that keeps the phase. The others ended +0.00, +0.05, +0.18, -0.19, +0.25, +0.33 and -1.36 eV from it. No larger cell was searched, and no other phase unless this film or a like one fell into it. Every atom was free, with no symmetry. The other functionals' values are single points on that structure and on its crystal's. By our own marks, a film keeps its phase if at most a twentieth of its middle layers' bonds break, as few are new, and as vectors they lie within 0.35 Å of the crystal's on average. A bond that moves by over 1.2 Å counts as broken.", "known_errors": ["r²SCAN+rVV10's adsorption energies of water, with no vibrations, against 10 heats measured on oxides' powders: 39% off on average (our mark is 25%), and 10 are too large in size; the changes between them are 59% off (mark 50%), and 26 of 33 go the right way. This missed our marks.", "r²SCAN+rVV10's adsorption energies of water and ammonia, with no vibrations, against 6 from thermal desorption off single faces of TiO2 and MgO: 24% off on average (our mark is 25%), and 5 are too large in size; the changes between them are 40% off (mark 50%), and 6 of 6 go the right way. This met our marks.", "r²SCAN+rVV10's surface energies with water, against 7 measured on powders: 62% off on average (our mark is 25%), and 0 are too large in size; the changes between them are 92% off (mark 50%), and 13 of 17 go the right way. This missed our marks.", "The crystals' ionisation energies in HSE06, one-shot or self-consistent, against 9 from photoemission on oxides and GaN: 7% off on average (our mark is 10%), and 3 are too large in size; the changes between them are 71% off (mark 50%), and 24 of 27 go the right way. This missed our marks.", "A search with twice the effort, from another seed, found a lower form, by over 0.02 J/m², in 3 of 34 films with an ending or moved ions that keep their phase. The largest gain was 0.09 J/m², or 8% of their mean surface energy.", "The records give the forms so found, but a film with no such start may have missed as much.", "With hydrogen on the faces, the levels depend on which of several nearly tied arrangements is lowest. In 33 of our first 94 watered films with several forms, those within 0.1 eV of each other differed by over 0.5 eV in the vacuum's step, and by up to 1.9 eV, or 30% of an ionisation energy.", "In PBEsol, Quantum ESPRESSO's energies for each area differ from VASP's by 1.1% on average, in 82 of our bare films.", "On average over the 306 of our bare Hf0.5Zr0.5O2 films that had both, one-shot HSE06 differs from self-consistent HSE06 by 0.2% in the energy for each area, +0.05 eV (+0.6%) in the ionisation energy and +0.13 eV (+2.4%) in the gap."], "doubts": ["Some of these results are doubtful; see the notes after them."], "thickness_at_the_crystal's_density_nm": 1.45, "r²SCAN+rVV10_phase": "Of the 81 bonds that its middle has as cut, it has broken 0, and it has made 0 new. As vectors they lie 0.19 Å from the crystal's. The coordination there is 6.4. So it keeps its phase. It is only metastable, as another film that was found lies 1.36 eV a cell (85 meV per cation) lower in r²SCAN+rVV10, at the same lattice. Of the 81 bonds that that one's middle has as cut, it has broken 21, and it has made 9 new. As vectors they lie 0.74 Å from the crystal's. The coordination there is 6.8. So it has left its phase, as it was cut. Of the compound's crystals that we calculated, each turned and strained to fit, the nearest to its middle is polar orthorhombic (Pca2₁), with the atoms a root-mean-square 0.04 Å off, and the next is tetragonal (P4₂/nmc), at 0.41 Å. So it may be the same phase turned or shifted.", "energies": {"about": "The film's energy over that of its crystal and the gases, for the area of its two faces, so it's their mean. The cell takes up 6 H2O, as free molecules at 0 K.", "excess_energy_J_per_m2": {"r²SCAN+rVV10": 0.05, "r²SCAN": -0.029, "PBEsol": -0.07, "LDA": -0.31, "one-shot HSE06": 0.036}, "the_compound's_usual_phase": "monoclinic (P2₁/c)", "the_film's_energy_over_that_phase's_crystal_and_the_gases_meV_per_cation": {"r²SCAN+rVV10": 53.0, "r²SCAN": 46.2, "PBEsol": 35.2, "LDA": -45.7, "one-shot HSE06": 76.5}, "its_own_crystal's_part_of_that_meV_per_cation": {"r²SCAN+rVV10": 38.7, "r²SCAN": 54.6, "PBEsol": 55.2, "LDA": 43.3, "one-shot HSE06": 66.1}, "coverage": "8.15 × (H2O taken up) per nm²", "energy_of_the_change_from_the_bare_film_eV": {"for": "each (H2O taken up)", "r²SCAN+rVV10": -1.652, "r²SCAN": -1.516, "PBEsol": -1.456, "LDA": -1.811, "one-shot HSE06": -1.353, "methods_agree_on_the_sign": "yes"}}, "r²SCAN+rVV10_stress": {"about": "The film's stress beyond its crystal's, as the mean of its two faces. It's positive where a face would shrink, and x is along the cell's first axis.", "excess_stress_N_per_m": {"xx": -1.67, "yy": 0.16, "xy": -0.58}}, "r²SCAN+rVV10_polarisation": {"the_crystal's_bound_charge_by_formal_charges": "0.87 e on each face of the cell (38 μC/cm²), positive on the bottom", "cations'_mean_shift_against_the_anions_along_x_y_and_the_normal_A": {"in_the_crystal": [0.0, -0.211, -0.197], "in_the_film's_middle": [0.007, -0.162, -0.059]}, "about_that_shift": "The film's is the crystal's, plus the mean change in each middle cation's offset from the centre of the 8 anions that are its nearest in the unstrained crystal.", "that_shift_in_the_middle_along_the_crystal's_as_percent_of_it": 55}, "levels_eV": {"the_top's_vacuum_over_the_bottom's": {"r²SCAN+rVV10": 1.26, "r²SCAN": 1.26, "PBEsol": 1.11, "LDA": 1.11}, "about_the_edges": "Against the vacuum beside each face. The film's own edges are its last filled and first empty levels, wherever in the film they lie. The crystal's edges are those of the bulk, placed by the mean potential at the middle layers' cations, so they leave out surface states and confinement.", "the_film's_own_edges": {"r²SCAN+rVV10": {"top": {"ionisation_energy": 6.59, "electron_affinity": 3.38}, "bottom": {"ionisation_energy": 5.33, "electron_affinity": 2.13}, "gap": 3.2}, "one-shot HSE06": {"top": {"ionisation_energy": 7.38, "electron_affinity": 2.87}, "bottom": {"ionisation_energy": 6.13, "electron_affinity": 1.61}, "gap": 4.51}}, "the_crystal's_edges": {"r²SCAN+rVV10": {"top": {"ionisation_energy": 7.3, "electron_affinity": 2.8}, "bottom": {"ionisation_energy": 6.05, "electron_affinity": 1.55}, "gap": 4.5}, "one-shot HSE06": {"top": {"ionisation_energy": 8.05, "electron_affinity": 2.33}, "bottom": {"ionisation_energy": 6.8, "electron_affinity": 1.08}, "gap": 5.72}}, "change_in_the_crystal's_ionisation_energy_from_the_bare_film_as_the_faces'_mean": {"r²SCAN+rVV10": 0.02, "one-shot HSE06": 0.02, "methods_agree_on_the_sign": "too close to tell"}}, "r²SCAN+rVV10_structure": {"about": "Coordinations are Hoppe's effective ones, with their weighted bond lengths. An anion's charge is Bader's, with its hydrogens'. A face's anions are those down to 1.2 Å under its outer layer of cations.", "space_group_within_0.05_A": "P1", "its_cut_leaves_two_like_faces": false, "the_crystal": {"coordination": 6.8, "bond_A": 2.139, "bader_charge_e": 2.67, "anions": ["4 O on 3 cations at 2.11 Å, -1.33 e", "4 O on 4 cations at 2.18 Å, -1.34 e"]}, "layers_of_cations_from_the_top": {"coordination": [6.4, 6.8, 6.4, 6.6, 6.4, 6.4, 6.5, 5.8], "bond_A": [2.133, 2.139, 2.125, 2.131, 2.122, 2.127, 2.123, 2.082], "bader_charge_e": [2.69, 2.68, 2.67, 2.68, 2.67, 2.67, 2.67, 2.67]}, "spacings_between_them_A": [1.864, 1.822, 1.842, 1.841, 1.829, 1.885, 1.706], "their_changes_from_the_crystal's_percent": [2.5, 0.2, 1.3, 1.2, 0.6, 3.7, -6.2], "each_face's_anions_and_any_foreign_ones_inside": {"top": ["3 O on 3 cations at 2.11 Å, -1.32 e", "2 OH on 1 cation at 2.08 Å, -0.67 e", "2 OH on 2 cations at 2.16 Å, -0.69 e", "1 OH2 on 1 cation at 2.25 Å, +0.00 e"], "bottom": ["2 O on 3 cations at 2.10 Å, -1.33 e", "2 OH on 1 cation at 2.01 Å, -0.67 e", "1 OH on 2 cations at 2.17 Å, -0.69 e", "1 OH on 3 cations at 2.28 Å, -0.71 e", "1 OH2 on 0 cations, -0.01 e"]}, "cell_A": [[5.039, 0.0, 0.0], [0.0, 7.304, 0.0], [0.0, 0.0, 31.9]], "fractional_positions": {"H": "0.6531 0.7578 0.7803; 0.9320 0.3497 0.7761; 0.5333 0.4252 0.7646; 0.3006 0.2882 0.7573; 0.1176 0.9608 0.7321; 0.0817 0.5199 0.7219; 0.6537 0.7881 0.2670; 0.8222 0.3702 0.2658; 0.1596 0.1654 0.2272; 0.9079 0.8899 0.2245; 0.9617 0.6846 0.2224; 0.4241 0.6240 0.2197", "O": "0.5007 0.2919 0.7619; 0.6094 0.6731 0.7583; 0.0078 0.3263 0.7490; 0.9305 0.9656 0.7258; 0.0859 0.6044 0.6976; 0.4804 0.9997 0.6958; 0.5870 0.4716 0.6907; 0.0528 0.2333 0.6650; 0.4486 0.7340 0.6418; 0.9291 0.8439 0.6403; 0.5179 0.2444 0.6352; 0.9531 0.4887 0.6052; 0.5335 0.9813 0.5845; 0.0611 0.0982 0.5810; 0.4748 0.5136 0.5807; 0.0494 0.7499 0.5472; 0.4715 0.2436 0.5284; 0.9433 0.3588 0.5228; 0.5261 0.7700 0.5219; 0.9539 0.0089 0.4887; 0.5275 0.4995 0.4707; 0.4735 0.0335 0.4652; 0.0575 0.6160 0.4650; 0.0493 0.2700 0.4313; 0.4791 0.7614 0.4144; 0.9520 0.8705 0.4072; 0.5270 0.2910 0.4068; 0.9688 0.5221 0.3694; 0.5202 0.0151 0.3564; 0.4780 0.5560 0.3521; 0.0329 0.1305 0.3485; 0.0473 0.7916 0.3147; 0.4350 0.2818 0.3013; 0.5351 0.7995 0.2921; 0.8873 0.4272 0.2910; 0.1061 0.0682 0.2456; 0.2861 0.5634 0.2354; 0.8144 0.7719 0.2219", "Hf": "0.7392 0.2165 0.7049; 0.2756 0.4711 0.6466; 0.7410 0.7334 0.5901; 0.2665 0.9916 0.5315; 0.7384 0.2529 0.4736; 0.2657 0.5130 0.4156; 0.7444 0.7704 0.3580; 0.2644 0.0266 0.3030", "Zr": "0.7059 0.7436 0.6980; 0.2688 0.0024 0.6395; 0.7370 0.2632 0.5817; 0.2673 0.5229 0.5249; 0.7372 0.7812 0.4673; 0.2636 0.0425 0.4106; 0.7175 0.3001 0.3500; 0.2543 0.5521 0.2981"}}, "notes_on_the_results": {"doubts": ["By formal charges, the crystal's polarisation and any moved ions leave over 11 μC/cm² on each face. So its energy and stress include those of the field and the changed polarisation throughout it, and aren't its faces' own.", "Any faces with which it leaves its phase are passed over, so its faces needn't be those that it has at other thicknesses.", "The bare film that its change counts from is only metastable, 0.21 J/m² over one that has left the phase, in r²SCAN+rVV10.", "No barrier towards the lower film was calculated, so this one may only rest on a shoulder on the way there.", "Some of its molecules are on no cation, and can turn at little cost, so its levels and the vacuum's step are those of just one of many nearly tied arrangements."]}, "run_times": ["a crystal's r²SCAN+rVV10 relaxation in VASP, with steps from PET-MAD, 5 runs (12 to 24 atoms): 246 to 776 s each on 16 vCPUs (AMD EPYC, Intel Xeon).", "a search of the faces with the learned potential PET-MAD, 6 runs (48 to 66 atoms): 270 to 1,216 s each on 16 vCPUs (AMD EPYC, Intel Xeon).", "a film's r²SCAN+rVV10 relaxation in VASP, with steps from PET-MAD, 13 runs (48 to 66 atoms): 386 to 1,545 s each on 16 vCPUs (AMD EPYC, Intel Xeon).", "relaxations with the learned potential PET-MAD, 9 runs (48 to 66 atoms): 37 to 88 s each on 8 vCPUs (AMD EPYC, Intel Xeon).", "a film's single points in VASP, in r²SCAN+rVV10, r²SCAN, PBEsol and the LDA, with Bader's charges by critic2, 2 runs (48 to 66 atoms): 1,034 to 1,227 s each on 16 vCPUs (AMD EPYC).", "a film's one-shot HSE06 single point in VASP, after one in r²SCAN+rVV10, 2 runs (48 to 66 atoms): 612 to 1,720 s each on 16 vCPUs (AMD EPYC, Intel Xeon).", "a crystal's single points in VASP, in r²SCAN+rVV10, r²SCAN, PBEsol and the LDA, with Bader's charges by critic2 (12 atoms): 143 s on 8 vCPUs (Intel Xeon).", "a crystal's one-shot HSE06 single point in VASP, after one in r²SCAN+rVV10, 3 runs (12 atoms): 174 to 288 s each on 8 vCPUs (AMD EPYC).", "a crystal's single points in VASP, in r²SCAN+rVV10, r²SCAN, PBEsol and the LDA, with Bader's charges by critic2, 2 runs (12 atoms): 169 to 322 s each on 16 vCPUs (AMD EPYC).", "a film's HSE06 single point in VASP, after one in r²SCAN+rVV10 (48 atoms): 5,408 s on 32 vCPUs (Intel Xeon).", "a crystal's HSE06 single point in VASP, after one in r²SCAN+rVV10 (12 atoms): 976 s on 32 vCPUs (AMD EPYC).", "a molecule's r²SCAN+rVV10 relaxation in VASP, and its single points in the other functionals (3 atoms): 457 s on 16 vCPUs (AMD EPYC)."]}